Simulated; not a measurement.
{"formula": "C5H4OS3", "space_group": "P2_1/c", "property": "band gap", "method": {"name": "HSE06, without phonons or spin–orbit coupling, but for the values that name the coupling", "program": "dft", "known_error": ""}, "notes": ["HSE06's band edges were sought on its k-mesh, at points where the ground state's bands lie at or near their edges, and where its own levels pointed to a narrower gap. So a place that symmetry doesn't fix is usually taken from those bands, and is only rough.", "Coordinates of k are in the reciprocal axes of the conventional cell."], "values": {"band_gap_eV": 3.57, "gap_type": "indirect", "valence_top_at": "near k = (0.21, 0.3, −0.06)", "conduction_bottom_at": "zone-boundary point k = (0.5, 0, −0.5)", "least_direct_gap_eV": 3.64, "least_direct_gap_at": "near k = (0.33, 0.11, −0.17)", "band_gap_with_spin_orbit_eV": 3.57}, "structure": {"cell": {"a": 3.943, "b": 10.972, "c": 14.595, "beta": 96.35}, "sites": [["C", "4e", 0.029, 0.1273, 0.4202], ["C", "4e", 0.0888, 0.6893, 0.9939], ["C", "4e", 0.1332, 0.2282, 0.3602], ["C", "4e", 0.1671, 0.1607, 0.9], ["C", "4e", 0.402, 0.1332, 0.7421], ["H", "4e", 0.0033, 0.1429, 0.5698], ["H", "4e", 0.1767, 0.5717, 0.1146], ["H", "4e", 0.2447, 0.0656, 0.4385], ["H", "4e", 0.365, 0.6964, 0.9979], ["O", "4e", 0.4731, 0.593, 0.8238], ["S", "4e", 0.0774, 0.1538, 0.0143], ["S", "4e", 0.2607, 0.2136, 0.2512], ["S", "4e", 0.3272, 0.0429, 0.8395]], "relaxed_in": "r²SCAN+rVV10", "starting_structure": "a measured one from the Crystallography Open Database"}, "ground_state": {"method": "r²SCAN+rVV10", "program": "dft", "energy_above_hull_meV_per_atom": 211, "band_gap_eV": 2.75, "magnetic_order": "none"}, "notes_on_the_results": {"notes": ["Spin–orbit coupling doesn't change the gap in r²SCAN on this structure, and so is taken not to change HSE06's.", "The remaining notes are on the crystal's structure and ground state.", "Its volume ends 6% smaller than in the measured structure from which it began. The calculation leaves out thermal and zero-point expansion."]}, "run_times": {"this_property": ["HSE06 single point with band energies (52 atoms, 24 k-points, bands at 7 k-points): 73 s on 32 vCPUs (Intel Xeon).", "r²SCAN single point, 2 runs (52 atoms): 6 s (20 k-points) and 10 s (64 k-points) on 16 vCPUs (AMD EPYC).", "r²SCAN single point with band energies, 3 runs (52 atoms, 20 k-points): from 7 s (bands at 10 k-points) to 17 s (bands at 42 k-points) on 16 vCPUs (AMD EPYC), summing to 39 s.", "r²SCAN+SOC single point with band energies (52 atoms, 20 k-points, with a search for the band edges over many further k-points): 37 s on 16 vCPUs (Intel Xeon).", "Together these used 63 vCPU-minutes.", "Of these, the runs added for a study of the band edges with spin–orbit coupling (methods run: r²SCAN, r²SCAN+SOC) used 25 vCPU-minutes.", "A calculation may also rest on runs that weren't added for it."]}}